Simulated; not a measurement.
{"formula": "Na3Cr(BO3)(PO4)", "space_group": "P2_1/m", "property": "band gap", "method": {"name": "HSE06, without phonons or spin–orbit coupling", "program": "dft", "known_error": "In our tests on 44 magnetic insulators of 3d metals, HSE06 missed the measured gap, mostly an edge of absorption, by 0.7 eV on average, and was usually too wide."}, "notes": ["Whether the gap is direct is judged in the zone of the magnetic cell, which is twice as large as the crystal's primitive cell and folds its bands.", "Excitations within a partly filled d shell can absorb light far below this gap.", "The remaining notes are on the crystal's structure and ground state.", "r²SCAN+U can choose the wrong magnetic order, or give one to a crystal that really has none."], "structure": {"cell": {"a": 5.195, "b": 6.472, "c": 8.825, "beta": 91.57}, "sites": [["Na", "2e", 0.2379, 0.25, 0.0714], ["Na", "4f", 0.2494, 0.5044, 0.7433], ["Cr", "2e", 0.7781, 0.25, 0.6651], ["B", "2e", 0.7256, 0.25, 0.9325], ["P", "2e", 0.2818, 0.25, 0.4216], ["O", "2e", 0.1258, 0.25, 0.566], ["O", "2e", 0.5247, 0.25, 0.8236], ["O", "2e", 0.5731, 0.25, 0.464], ["O", "2e", 0.6956, 0.25, 0.082], ["O", "2e", 0.9626, 0.25, 0.8612], ["O", "4f", 0.2154, 0.0614, 0.3211]], "relaxed_in": "r²SCAN+U (U = 1 eV on Cr)", "starting_structure": "a calculated one from the Materials Project"}, "values": {"band_gap_eV": 5.16, "gap_type": "indirect, but nearly direct", "least_direct_gap_eV": 5.17, "sizes_of_the_largest_moments_within_atomic_spheres_μB": {"Cr": 2.46}}, "ground_state": {"method": "r²SCAN+U", "program": "dft", "energy_above_hull_meV_per_atom": 17, "band_gap_eV": 3.58, "magnetic_order": "antiferromagnetic"}, "run_times": {"this_property": ["HSE06 single point with band energies (52 atoms, 12 k-points, bands at 8 k-points, spin-polarised): 2.3 min on 32 vCPUs (Intel Xeon)."]}}